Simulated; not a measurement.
{"formula": "PrAgPb", "space_group": "P6_3mc", "property": "surface energy and work function", "of": {"face": "(1 0 -1 2)", "terminations": ["Ag, with Pb at 0.51 Å and 2 Pr at 0.81 Å beneath it as cut", "Pb, with Ag at 0.51 Å and 2 Pr at 0.66 Å beneath it as cut"]}, "method": {"name": "r²SCAN on a slab", "program": "our DFT code", "known_error": "In our r²SCAN tests, work functions were 0.2 eV too low on average and up to 0.7 (37 faces of 16 crystals), and five elements' mean surface energies within 21% of measurement; compounds' are untested."}, "notes": ["The surface stress is rough: in our test on one face of a metal, it went from 0.8 to 1.9 N/m with the mesh and the thickness.", "The cut breaks 10.7 Pr–Ag (3.19 to 3.70 Å), 10.7 Pr–Pb (3.29 to 3.57 Å), 7.1 Ag–Pb (2.90 to 3.21 Å) and 3.6 Pr–Pr (3.90 Å) bonds per nm², for the two new faces together.", "The slab's two sides differ, so its energy and stress are their means, and any pair of numbers is in the order of the terminations.", "The slab is bare and stoichiometric. A learned potential (PET-OMat) chose its cut and starting positions, from which r²SCAN relaxed it, with its middle held. A reconstruction may have been missed, and no other thickness was tried.", "The values leave out spin–orbit coupling.", "The remaining notes are on the crystal's structure and ground state.", "Pr is calculated as trivalent, with its 4f electrons held in the core, so their moment and levels are left out. Its PAW file is pslibrary's, regenerated with an added f projector that was set by agreement with VASP.", "The ground state's values with spin–orbit coupling are our DFT code's without it, plus the changes that VASP finds in r²SCAN, since our DFT code can't add it with our PAW files that hold 4f electrons in the core."], "caution": "Some of these results are doubtful; see the notes after them.", "values": {"mean_surface_energy_J_per_m2": 0.93, "work_function_eV": [3.52, 3.74], "mean_tensile_surface_stress_averaged_over_directions_N_per_m": 0.7, "outer_atoms_move_out_from_slab_middle_A": [{"Ag": -0.69}, {"Pb": -0.03}]}, "structure": {"cell": {"a": 4.874, "c": 7.8}, "sites": [["Pr", "2a", 0, 0, 0], ["Ag", "2b", "1/3", "2/3", 0.1923], ["Pb", "2b", "1/3", "2/3", 0.7813]], "relaxed_in": "r²SCAN", "starting_structure": "a calculated one from the Materials Project", "slab": {"atoms": 30, "thickness_A": 14.3, "surface_cell": {"a": 4.87, "b": 11.49, "gamma": 90.0}}}, "ground_state": {"method": "r²SCAN", "program": "our DFT code", "energy_above_hull_meV_per_atom": 0, "magnetic_order_without_4f_moments": "none"}, "notes_on_the_results": {"notes": ["Relaxing moves Ag atoms by up to 1.0 Å, so the values are of a face that has rearranged, and may no longer end as it was cut.", "Another cut of this face gives 0.96 J/m², as the mean of its two sides.", "The remaining notes are on the crystal's structure and ground state.", "Learned potentials relaxed some other structures of this formula and put them higher, and DFT didn't calculate them, so one may still be lower."]}, "run_times": {"this_property": ["The learned potential PET-OMat, first guess at the structure, which DFT may not use (6 atoms): 12 s on 4 vCPUs (Intel Xeon).", "The learned potential PET-OMat, screening and relaxations of candidate slabs, 3 runs (at most 112 atoms): from 23 s (1 face) to 3.3 min (12 faces) on 16 vCPUs (AMD EPYC), summing to 4.3 min.", "Our DFT code, r²SCAN relaxation in a fixed cell, 6 runs (cell with vacuum): from 15 s (12 atoms, 64 k-points, 5 steps) to 4.1 min (60 atoms, 16 k-points, 5 steps) on 16 vCPUs (Intel Xeon), summing to 10 min.", "Our DFT code, r²SCAN single point, 7 runs: from 61 s (12 atoms, 756 k-points) to 5.8 min (60 atoms, 30 k-points, cell with vacuum) on 16 vCPUs, summing to 14 min.", "Our DFT code, r²SCAN single point, 4 runs: from 32 s (6 atoms, 1,296 k-points) to 3.8 min (6 atoms, 1,380 k-points) on 4 vCPUs (Intel Xeon), summing to 7.1 min.", "Together these used 8.1 vCPU-hours.", "These runs were for 6 cuts of its faces together."]}}